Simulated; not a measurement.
{"formula": "Bi10O12(SeO4)3", "space_group": "C2", "property": "point defect", "of": {"defect": "interstitial O"}, "method": {"name": "HSE06 supercell at one k-point, with the atoms held where r²SCAN left them after a search in PBEsol, and corrected for its size", "program": "VASP 6.6.1, with our DFT code for the band gap and the permittivities, and pydefect 0.10.1 for the correction"}, "notes": ["Charges from +2 to −2 were calculated, in a supercell of 74 atoms whose images lie 10.2 Å apart. There, at one mean-value k-point, away from Γ, VASP relaxed 18 defect structures with PBEsol, and then, with r²SCAN, the best at each charge that the defect held. A relaxation stops, often at its first step in the second functional, once it is predicted to gain under 4 meV more in the first or 8 meV in the second, and that gain is counted. One that runs out of steps may have up to 50 meV left. The size correction (after Kumagai and Oba) uses a static permittivity of 20 to 44 by axis.", "Each charge's spin was chosen at a k-point that splits degenerate levels, and in PBEsol unless another came close there, so a higher one may be the true one. Only its likeliest places were calculated, so a lower one may have been missed. Only the nearest neighbours are listed, so longer bonds may be left out.", "In such a compound of Bi, HSE06's gap may be too wide as well as too narrow, and the levels' depths err with it.", "The remaining notes are on the crystal's structure and ground state.", "With spin–orbit coupling a gap in r²SCAN is usually too narrow, so it needn't be nearer the real one than the gap without."], "caution": "Some of these results are doubtful; see the notes after them.", "values": {"host_band_gap_eV": 3.91, "stable_charges": null, "transition_levels": [{"charges": "+2/+1", "above_valence_band_eV": null, "below_conduction_band_eV": null}, {"charges": "+1/0", "above_valence_band_eV": 0.98, "below_conduction_band_eV": 2.93}, {"charges": "0/-2", "above_valence_band_eV": 1.6, "below_conduction_band_eV": 2.31}]}, "structure": {"cell": {"a": 23.791, "b": 5.706, "c": 8.502, "beta": 97}, "sites": [["Bi", "4c", 0.0347, 0, 0.3156], ["Bi", "4c", 0.077, 0.4985, 0.5877], ["Bi", "4c", 0.1463, 0.4959, 0.2398], ["Bi", "4c", 0.1933, 0.9236, 0.5443], ["Bi", "4c", 0.2412, 0.4961, 0.8152], ["Se", "2a", 0, 0.4875, 0], ["Se", "4c", 0.1304, 0.9728, 0.9177], ["O", "2b", 0, 0.2064, 0.5], ["O", "2b", 0, 0.7231, 0.5], ["O", "4c", 0.0201, 0.3278, 0.8553], ["O", "4c", 0.0526, 0.6543, 0.079], ["O", "4c", 0.0798, 0.9031, 0.7759], ["O", "4c", 0.1007, 0.274, 0.3942], ["O", "4c", 0.1077, 0.7578, 0.4154], ["O", "4c", 0.1127, 0.0972, 0.0794], ["O", "4c", 0.1686, 0.7366, 0.9735], ["O", "4c", 0.1739, 0.1518, 0.8371], ["O", "4c", 0.1771, 0.5726, 0.6336], ["O", "4c", 0.2207, 0.7593, 0.3395], ["O", "4c", 0.2235, 0.2758, 0.3129]], "relaxed_in": "r²SCAN", "starting_structure": "a guess, made by putting other elements into another crystal's structure, and relaxing or resizing it with learned potentials"}, "ground_state": {"method": "r²SCAN", "program": "our DFT code", "energy_above_hull_meV_per_atom": 0, "magnetic_order": "none"}, "notes_on_the_results": {"notes": ["VASP then ran HSE06 on six of the defect's structures and on the perfect cell, with the atoms held. Those are the states that were stable in r²SCAN or might become so, and the hybrid hasn't tested any other charge. The valence-band top is the perfect cell's highest level, moved by r²SCAN's step from its k-point to the true top, and the gap of 3.9 eV is HSE06's by our DFT code. These values leave out spin–orbit coupling, which narrows the ground state's gap by 0.28 eV.", "The study in r²SCAN has these doubts. At a charge of +2, but for the move of the valence-band top to HSE06's, holes are bound hardly more deeply than in the perfect crystal, if at all, and may lie on the host. So that charge isn't counted. Whether a charge more positive than +1 is stable isn't known, since that turns on an energy that this method can't give. The hybrid ran only on its structures, so a level beside a charge of +2 isn't settled here either.", "As the Fermi level rises through the gap, the defect's charge seems to go from +2 to +1, then 0, then −2. (+2/+1) isn't settled, and came out 0.04 eV above the valence-band top and 3.87 eV below the conduction-band bottom. (+1/0) lies 0.98 eV above the valence-band top and 2.93 eV below the conduction-band bottom. (0/−2) lies 1.60 eV above the valence-band top and 2.31 eV below the conduction-band bottom. It takes more than one electron at once (negative U), and there the charge −1 lies 0.41 eV higher.", "Counting from the valence-band top, the study from r²SCAN's energies, in the same gap, has (+2/+1) at 0.33 eV; (+1/0) at 0.95 eV; (0/−2) at 1.48 eV. Not all of that study's levels are settled.", "At a charge of −2, it has 3 Bi at 2.20 to 2.35 Å and 1 O at 2.62 Å, and one O atom has moved 0.7 Å away from it. At a charge of 0, it has 1 O at 1.49 Å. At a charge of +1, with one unpaired electron and 90% of the atoms' spin on two O, it has 1 O at 1.37 Å. At a charge of +2, it has 1 O at 1.40 Å, and 3 O atoms have moved 0.6 to 0.7 Å off their sites.", "At a charge of +1, HSE06 leaves a force of 2.0 eV/Å, net of any in the perfect cell, on an atom, so that state might gain up to some tenths of an eV by relaxing.", "That near the valence-band top, and at so high a charge, (+2/+1) may not lie in the gap at all, given the error of the correction for the cell's size.", "In r²SCAN another spin lay about as low at a charge of +2. The hybrid wasn't run with that spin, so such a charge may be more stable than it seems here.", "The remaining notes are on the crystal's structure and ground state.", "The ground state's band edges weren't searched for again with spin–orbit coupling, so its gap with that may be too wide.", "Without spin–orbit coupling, a wide gap in r²SCAN of an oxide of Bi is typically within about 10% of the measured edge of absorption."], "on_the_method": {"known_error": "This sort of defect wasn't checked systematically, but donors' levels deeper than 0.1 eV were 0.3 eV from measured ones on average, and anion vacancies' 0.5 eV."}}, "run_times": {"this_property": ["Our DFT code, r²SCAN single point, 2 runs (37 atoms): 15 s (25 k-points) and 37 s (80 k-points) on 16 vCPUs (AMD EPYC).", "Our DFT code, HSE06 single point with band energies (37 atoms, 15 k-points, bands at 6 k-points): 19 min on 16 vCPUs (Intel Xeon).", "Our DFT code, r²SCAN single point with band energies (37 atoms, 36 k-points, bands at 4 k-points): 30 s on 16 vCPUs (Intel Xeon).", "Our DFT code, r²SCAN DFPT Γ-point phonons, permittivity and Born charges with their ground state (37 atoms, 25 k-points, further k-points of its own for the field's response): 4.6 min on 16 vCPUs (AMD EPYC).", "Our DFT code, r²SCAN DFPT Γ-point phonons with their ground state (37 atoms, 80 k-points): 14 min on 16 vCPUs (AMD EPYC).", "pydefect, finite-size charge corrections, 30 runs: 2 to 6 s each on 4 vCPUs, summing to 73 s.", "Its runs, timed or not, include those on the perfect crystal, and the semilocal search for the defect's structures."]}}